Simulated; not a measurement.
{"series": "recombinative desorption, as the site's atoms change (reaction: Cl* + H* → HCl(g); crystal: Si; face: (001)-2×1; cover of the other sites: H; site: the two atoms of one dimer)", "what_changes": "the site's atoms", "about": "These values are gathered from the members' own records, and the series may have further members that aren't given here. A pair of members is compared in the methods that have both. The methods disagree on it if two put it in opposite orders, each by more than any stated margin, and it's otherwise too close to tell if one is within that margin. Signs are counted likewise. A percentage is null where the mean size is within the margin. Agreement between methods doesn't show that they're right.", "quantities": [{"quantity": "the barrier from the lowest earlier minimum on the surface to the saddle, in eV", "methods_and_checks": ["Plane-wave PAW DFT on slabs in the DFT code, with no zero-point terms. A learned potential proposed the structures, r²SCAN+rVV10 converged them, and any other method is a single point on those. This sort of step missed our check against measurements. Against 6 measured barriers to the desorption of H₂ from Si, Ge and diamond, and of HCl and HBr from Ge, with zero-point terms added and the lowest of our mechanisms for each, r²SCAN+rVV10 was off by 0.33 eV on average (15% of their mean size), and too high in 4. On the same structures the error was 0.34 eV (15%) in HSE06-D3(BJ), 0.43 eV (19%) in rev-vdW-DF2, 0.49 eV (21%) in RPBE. Of 8 differences over 0.3 eV between those cases, r²SCAN+rVV10 had the right sign in 8, and was off by 0.63 eV (39%) on average. Most of the references rest on desorption peaks with an assumed prefactor, and are uncertain by about 15%. The largest misses, on diamond, are each for one mechanism. RPBE has no dispersion term, so can put a state that dispersion binds, as it does a large adsorbed molecule, far too high. The methods' agreement is therefore also counted without it. A value “on a cluster” is a hybrid's on the slab, corrected to the named method on a cluster that is cut from it, and so isn't independent of that hybrid's."], "members": [{"member": "at the two atoms of one dimer (Ge–Cl and Ge–H)", "note": "The path rises with no saddle."}, {"member": "at the two atoms of one dimer (Si–Cl and C–H)", "note": "Its own record lists a doubt.", "r²SCAN+rVV10": 2.93, "CCSD(T) on a cluster": 3.16, "HSE06-D3(BJ)": 2.98, "rev-vdW-DF2": 2.72, "RPBE": 2.68, "ωB97M-V": 3.22}, {"member": "at the two atoms of one dimer (Si–Cl and Ge–H)", "note": "The path rises with no saddle."}, {"member": "at the two atoms of one dimer (Si–Cl and Si–H)", "note": "The path rises with no saddle."}, {"member": "at the two atoms of one dimer (Si–Cl and Sn–H)", "r²SCAN+rVV10": 2.02, "CCSD(T) on a cluster": 2.15, "HSE06-D3(BJ)": 2.02, "rev-vdW-DF2": 1.76, "RPBE": 1.78, "ωB97M-V on a cluster": 2.2}], "agreement": {"margin": 0.03, "all methods but CCSD(T) on a cluster and RPBE and ωB97M-V on a cluster": {"on_each_member's_sign": {"agree": 2, "disagree": 0}, "on_each_pair's_order": {"agree": 1, "disagree": 0}}, "all methods": {"on_each_member's_sign": {"agree": 2, "disagree": 0}, "on_each_pair's_order": {"agree": 1, "disagree": 0}}, "HSE06-D3(BJ) against r²SCAN+rVV10": {"on_each_member's_sign": {"agree": 2, "disagree": 0}, "on_each_pair's_order": {"agree": 1, "disagree": 0}, "mean_difference": 0.025, "mean_absolute_difference_as_percent_of_the_mean_size": 1.0, "mean_absolute_difference_in_changes_between_members_as_percent_of_their_mean_size": 5.5}, "rev-vdW-DF2 against r²SCAN+rVV10": {"on_each_member's_sign": {"agree": 2, "disagree": 0}, "on_each_pair's_order": {"agree": 1, "disagree": 0}, "mean_difference": -0.235, "mean_absolute_difference_as_percent_of_the_mean_size": 9.5, "mean_absolute_difference_in_changes_between_members_as_percent_of_their_mean_size": 5.5}, "CCSD(T) on a cluster against r²SCAN+rVV10": {"on_each_member's_sign": {"agree": 2, "disagree": 0}, "on_each_pair's_order": {"agree": 1, "disagree": 0}, "mean_difference": 0.18, "mean_absolute_difference_as_percent_of_the_mean_size": 7.3, "mean_absolute_difference_in_changes_between_members_as_percent_of_their_mean_size": 11.0}, "RPBE against r²SCAN+rVV10": {"on_each_member's_sign": {"agree": 2, "disagree": 0}, "on_each_pair's_order": {"agree": 1, "disagree": 0}, "mean_difference": -0.245, "mean_absolute_difference_as_percent_of_the_mean_size": 9.9, "mean_absolute_difference_in_changes_between_members_as_percent_of_their_mean_size": 1.1}}}, {"quantity": "the largest rise on the whole way from the reactants to the products, any desorption included, in eV", "methods_and_checks": ["Plane-wave PAW DFT on slabs in the DFT code, with no zero-point terms. A learned potential proposed the structures, r²SCAN+rVV10 converged them, and any other method is a single point on those. This sort of step missed our check against measurements. Against 6 measured barriers to the desorption of H₂ from Si, Ge and diamond, and of HCl and HBr from Ge, with zero-point terms added and the lowest of our mechanisms for each, r²SCAN+rVV10 was off by 0.33 eV on average (15% of their mean size), and too high in 4. On the same structures the error was 0.34 eV (15%) in HSE06-D3(BJ), 0.43 eV (19%) in rev-vdW-DF2, 0.49 eV (21%) in RPBE. Of 8 differences over 0.3 eV between those cases, r²SCAN+rVV10 had the right sign in 8, and was off by 0.63 eV (39%) on average. Most of the references rest on desorption peaks with an assumed prefactor, and are uncertain by about 15%. The largest misses, on diamond, are each for one mechanism. RPBE has no dispersion term, so can put a state that dispersion binds, as it does a large adsorbed molecule, far too high. The methods' agreement is therefore also counted without it. A value “on a cluster” is a hybrid's on the slab, corrected to the named method on a cluster that is cut from it, and so isn't independent of that hybrid's."], "members": [{"member": "at the two atoms of one dimer (Ge–Cl and Ge–H)", "note": "No saddle was found.", "r²SCAN+rVV10": 2.21, "CCSD(T) on a cluster": 2.19, "HSE06-D3(BJ)": 2.19, "rev-vdW-DF2": 1.89, "RPBE": 1.57, "ωB97M-V": 2.3}, {"member": "at the two atoms of one dimer (Si–Cl and C–H)", "note": "Its own record lists a doubt.", "r²SCAN+rVV10": 3.21, "CCSD(T) on a cluster": 3.16, "HSE06-D3(BJ)": 3.29, "rev-vdW-DF2": 3.0, "RPBE": 2.7, "ωB97M-V": 3.34}, {"member": "at the two atoms of one dimer (Si–Cl and Ge–H)", "note": "No saddle was found.", "r²SCAN+rVV10": 2.7, "CCSD(T) on a cluster": 2.7, "HSE06-D3(BJ)": 2.66, "rev-vdW-DF2": 2.38, "RPBE": 2.05, "ωB97M-V": 2.8}, {"member": "at the two atoms of one dimer (Si–Cl and Si–H)", "note": "No saddle was found.", "r²SCAN+rVV10": 3.07, "CCSD(T) on a cluster": 2.99, "HSE06-D3(BJ)": 3.02, "rev-vdW-DF2": 2.82, "RPBE": 2.5, "ωB97M-V on a cluster": 3.12}, {"member": "at the two atoms of one dimer (Si–Cl and Sn–H)", "r²SCAN+rVV10": 2.33, "CCSD(T) on a cluster": 2.27, "HSE06-D3(BJ)": 2.29, "rev-vdW-DF2": 2.01, "RPBE": 1.78, "ωB97M-V on a cluster": 2.42}], "agreement": {"margin": 0.03, "all methods but CCSD(T) on a cluster and RPBE and ωB97M-V on a cluster": {"on_each_member's_sign": {"agree": 5, "disagree": 0}, "on_each_pair's_order": {"agree": 10, "disagree": 0}}, "all methods": {"on_each_member's_sign": {"agree": 5, "disagree": 0}, "on_each_pair's_order": {"agree": 10, "disagree": 0}}, "HSE06-D3(BJ) against r²SCAN+rVV10": {"on_each_member's_sign": {"agree": 5, "disagree": 0}, "on_each_pair's_order": {"agree": 10, "disagree": 0}, "mean_difference": -0.014, "mean_absolute_difference_as_percent_of_the_mean_size": 1.7, "mean_absolute_difference_in_changes_between_members_as_percent_of_their_mean_size": 10.2}, "rev-vdW-DF2 against r²SCAN+rVV10": {"on_each_member's_sign": {"agree": 5, "disagree": 0}, "on_each_pair's_order": {"agree": 10, "disagree": 0}, "mean_difference": -0.284, "mean_absolute_difference_as_percent_of_the_mean_size": 10.5, "mean_absolute_difference_in_changes_between_members_as_percent_of_their_mean_size": 10.6}, "ωB97M-V against r²SCAN+rVV10": {"on_each_member's_sign": {"agree": 3, "disagree": 0}, "on_each_pair's_order": {"agree": 3, "disagree": 0}, "mean_difference": 0.107, "mean_absolute_difference_as_percent_of_the_mean_size": 3.9, "mean_absolute_difference_in_changes_between_members_as_percent_of_their_mean_size": 4.0}, "CCSD(T) on a cluster against r²SCAN+rVV10": {"on_each_member's_sign": {"agree": 5, "disagree": 0}, "on_each_pair's_order": {"agree": 10, "disagree": 0}, "mean_difference": -0.042, "mean_absolute_difference_as_percent_of_the_mean_size": 1.6, "mean_absolute_difference_in_changes_between_members_as_percent_of_their_mean_size": 7.3}, "RPBE against r²SCAN+rVV10": {"on_each_member's_sign": {"agree": 5, "disagree": 0}, "on_each_pair's_order": {"agree": 10, "disagree": 0}, "mean_difference": -0.584, "mean_absolute_difference_as_percent_of_the_mean_size": 21.6, "mean_absolute_difference_in_changes_between_members_as_percent_of_their_mean_size": 13.5}, "ωB97M-V on a cluster against r²SCAN+rVV10": {"on_each_member's_sign": {"agree": 2, "disagree": 0}, "on_each_pair's_order": {"agree": 1, "disagree": 0}, "mean_difference": 0.07, "mean_absolute_difference_as_percent_of_the_mean_size": 2.6, "mean_absolute_difference_in_changes_between_members_as_percent_of_their_mean_size": 5.4}}}, {"quantity": "the reaction energy, in eV", "methods_and_checks": ["Plane-wave PAW DFT on slabs in the DFT code, with no zero-point terms. A learned potential proposed the structures, r²SCAN+rVV10 converged them, and any other method is a single point on those. This sort of step missed our check against measurements. Against 6 measured barriers to the desorption of H₂ from Si, Ge and diamond, and of HCl and HBr from Ge, with zero-point terms added and the lowest of our mechanisms for each, r²SCAN+rVV10 was off by 0.33 eV on average (15% of their mean size), and too high in 4. On the same structures the error was 0.34 eV (15%) in HSE06-D3(BJ), 0.43 eV (19%) in rev-vdW-DF2, 0.49 eV (21%) in RPBE. Of 8 differences over 0.3 eV between those cases, r²SCAN+rVV10 had the right sign in 8, and was off by 0.63 eV (39%) on average. Most of the references rest on desorption peaks with an assumed prefactor, and are uncertain by about 15%. The largest misses, on diamond, are each for one mechanism. RPBE has no dispersion term, so can put a state that dispersion binds, as it does a large adsorbed molecule, far too high. The methods' agreement is therefore also counted without it. A value “on a cluster” is a hybrid's on the slab, corrected to the named method on a cluster that is cut from it, and so isn't independent of that hybrid's."], "members": [{"member": "at the two atoms of one dimer (Ge–Cl and Ge–H)", "r²SCAN+rVV10": 2.21, "CCSD(T) on a cluster": 2.19, "HSE06-D3(BJ)": 2.19, "rev-vdW-DF2": 1.89, "RPBE": 1.57, "ωB97M-V": 2.3}, {"member": "at the two atoms of one dimer (Si–Cl and C–H)", "note": "Its own record lists a doubt.", "r²SCAN+rVV10": 3.21, "CCSD(T) on a cluster": 3.16, "HSE06-D3(BJ)": 3.29, "rev-vdW-DF2": 3.0, "RPBE": 2.7, "ωB97M-V": 3.34}, {"member": "at the two atoms of one dimer (Si–Cl and Ge–H)", "r²SCAN+rVV10": 2.7, "CCSD(T) on a cluster": 2.7, "HSE06-D3(BJ)": 2.66, "rev-vdW-DF2": 2.38, "RPBE": 2.05, "ωB97M-V": 2.8}, {"member": "at the two atoms of one dimer (Si–Cl and Si–H)", "r²SCAN+rVV10": 3.07, "CCSD(T) on a cluster": 2.99, "HSE06-D3(BJ)": 3.02, "rev-vdW-DF2": 2.82, "RPBE": 2.5, "ωB97M-V on a cluster": 3.12}, {"member": "at the two atoms of one dimer (Si–Cl and Sn–H)", "r²SCAN+rVV10": 2.33, "CCSD(T) on a cluster": 2.27, "HSE06-D3(BJ)": 2.29, "rev-vdW-DF2": 2.01, "RPBE": 1.67, "ωB97M-V on a cluster": 2.42}], "agreement": {"margin": 0.03, "all methods but CCSD(T) on a cluster and RPBE and ωB97M-V on a cluster": {"on_each_member's_sign": {"agree": 5, "disagree": 0}, "on_each_pair's_order": {"agree": 10, "disagree": 0}}, "all methods": {"on_each_member's_sign": {"agree": 5, "disagree": 0}, "on_each_pair's_order": {"agree": 10, "disagree": 0}}, "HSE06-D3(BJ) against r²SCAN+rVV10": {"on_each_member's_sign": {"agree": 5, "disagree": 0}, "on_each_pair's_order": {"agree": 10, "disagree": 0}, "mean_difference": -0.014, "mean_absolute_difference_as_percent_of_the_mean_size": 1.7, "mean_absolute_difference_in_changes_between_members_as_percent_of_their_mean_size": 10.2}, "rev-vdW-DF2 against r²SCAN+rVV10": {"on_each_member's_sign": {"agree": 5, "disagree": 0}, "on_each_pair's_order": {"agree": 10, "disagree": 0}, "mean_difference": -0.284, "mean_absolute_difference_as_percent_of_the_mean_size": 10.5, "mean_absolute_difference_in_changes_between_members_as_percent_of_their_mean_size": 10.6}, "ωB97M-V against r²SCAN+rVV10": {"on_each_member's_sign": {"agree": 3, "disagree": 0}, "on_each_pair's_order": {"agree": 3, "disagree": 0}, "mean_difference": 0.107, "mean_absolute_difference_as_percent_of_the_mean_size": 3.9, "mean_absolute_difference_in_changes_between_members_as_percent_of_their_mean_size": 4.0}, "CCSD(T) on a cluster against r²SCAN+rVV10": {"on_each_member's_sign": {"agree": 5, "disagree": 0}, "on_each_pair's_order": {"agree": 10, "disagree": 0}, "mean_difference": -0.042, "mean_absolute_difference_as_percent_of_the_mean_size": 1.6, "mean_absolute_difference_in_changes_between_members_as_percent_of_their_mean_size": 7.3}, "RPBE against r²SCAN+rVV10": {"on_each_member's_sign": {"agree": 5, "disagree": 0}, "on_each_pair's_order": {"agree": 10, "disagree": 0}, "mean_difference": -0.606, "mean_absolute_difference_as_percent_of_the_mean_size": 22.4, "mean_absolute_difference_in_changes_between_members_as_percent_of_their_mean_size": 13.9}, "ωB97M-V on a cluster against r²SCAN+rVV10": {"on_each_member's_sign": {"agree": 2, "disagree": 0}, "on_each_pair's_order": {"agree": 1, "disagree": 0}, "mean_difference": 0.07, "mean_absolute_difference_as_percent_of_the_mean_size": 2.6, "mean_absolute_difference_in_changes_between_members_as_percent_of_their_mean_size": 5.4}}}]}